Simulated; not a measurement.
{"formula": "Sr4Mn3Ge3O15", "space_group": "P6_3/m", "property": "plasma frequency and Fermi velocity", "method": {"name": "r²SCAN+U (U = 1.7 eV on Mn)", "program": "The DFT code and BoltzTraP2 26.3.1", "known_error": "In our tests on 28 metals, its plasma frequencies missed the measured ones by 13% in the median and were mostly too high, most of all in the magnets Fe and FeSn, at 1.7 and 2.6 times the measured."}, "notes": ["BoltzTraP2 interpolated the bands from 96 irreducible k-points. The sums over the Fermi surface are at 300 K, without spin–orbit coupling. The plasma frequency is Drude's, unscreened. All electrons are taken to have one mean free path λ, which isn't calculated. Correlations that make electrons heavier are left out.", "These figures depend on the U, and this method can leave a real Mott insulator metallic.", "These are the figures of the magnetic order that is given, and can change much with that order.", "The remaining notes are on the crystal's structure and ground state.", "r²SCAN+U can choose the wrong magnetic order, or give one to a crystal that really has none."], "caution": "The crystal's structure or ground state is in some doubt; see the notes after the results.", "values": {"plasma_frequency_eV": 0.71, "rms_fermi_velocity_1e5_m_per_s": 1.27, "resistivity_times_mean_free_path_1e-16_ohm_m2": 135, "lowest_plasma_frequency_eV": 0.61, "highest_plasma_frequency_eV": 0.88, "resistivity_times_mean_free_path_along_best_axis_1e-16_ohm_m2": 106, "resistivity_times_mean_free_path_along_worst_axis_1e-16_ohm_m2": 158, "spin_polarisation_of_current_percent": 100}, "structure": {"cell": {"a": 11.278, "c": 6.086}, "sites": [["Sr", "2c", "1/3", "2/3", 0.25], ["Sr", "6h", 0.115, 0.2782, 0.25], ["Mn", "6g", 0.5, 0, 0], ["Ge", "6h", 0.4076, 0.2225, 0.25], ["O", "6h", 0.0727, 0.6175, 0.25], ["O", "6h", 0.2271, 0.1373, 0.25], ["O", "6h", 0.4335, 0.0798, 0.25], ["O", "12i", 0.162, 0.4757, 0.506]], "relaxed_in": "r²SCAN+U (U = 1.7 eV on Mn)", "starting_structure": "a measured one from the Crystallography Open Database"}, "ground_state": {"method": "r²SCAN+U", "program": "dft", "energy_above_hull_meV_per_atom": 0, "magnetic_order": "ferromagnetic"}, "notes_on_the_results": {"notes": ["The plasma frequency is 0.61 eV in the ab plane and 0.88 along c, with a root mean square of 0.71.", "The resistivity times λ is 158 × 10⁻¹⁶ Ω m² in the ab plane and 106 along c, with a harmonic mean of 135.", "The mean plasma frequency is 0.71 eV for the majority spin and 0.00 eV for the minority spin, which add in squares. In these sums the two spins have 0.16 and 0.00 states per eV and atom. With one relaxation time, the current's spin polarisation is 100%, in favour of the majority spin.", "The remaining notes are on the crystal's structure and ground state.", "The ground state's Fermi level lies about 0.5 eV above a gap of about 0.6 eV, with 4 electrons between them for every 50 atoms, and about 0.3 eV below a gap of about 0.9 eV, with 2 holes between them for every 50 atoms.", "The crystal comes out as a metal with its U, which suits insulators: a U favours moments, and an order of charges or orbitals that would open a gap can be missed."]}, "run_times": {"this_property": ["r²SCAN+U single point with band energies, 7 runs (50 atoms, 288 k-points, spin-polarised): from 2.0 min (bands at 20 k-points) to 4.8 min (bands at 96 k-points) on 16 vCPUs (AMD EPYC), summing to 27 min.", "BoltzTraP2, band interpolation and Boltzmann transport, 3 runs (50 atoms, 6 bands): from 2 s (96 irreducible k-points) to 3 s (48 irreducible k-points) on 4 vCPUs (AMD EPYC), summing to 8 s.", "Together these used 7.3 vCPU-hours."]}}